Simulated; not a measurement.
{"material": "amorphous Sn₄₇Zr₂₄Al₁₇In₁₂ oxide", "family": "amorphous oxide semiconductors", "design": {"base": "Sn", "second": "In", "second_percent": 12, "third": "Al", "third_percent": 17, "fourth": "Zr", "fourth_percent": 24}, "nominal_atomic_percent": {"Al": 5.95, "In": 4.2, "O": 64.97, "Sn": 16.46, "Zr": 8.41}, "method": "One cell of this glass, which learned potentials quenched from the melt and DFT then relaxed. One cell's values scatter about the glass's. Springs kept the hot anions from pairing. So fast a quench leaves more disorder than a real glass has, and the composition may really crystallise or unmix. VASP then calculated the cells in r²SCAN+rVV10 at one k-point, without spin. A cell counts as relaxed if no force is over 0.15 eV/Å. A learned potential proposes how the ions follow a strain or a field, and directions in which it slides are pinned. That can leave one cell's modulus a fifth too high. The moduli are Voigt's averages, an upper bound. Neighbours are counted within 1.32 times the cation's usual distance to its three nearest anions, and their means are over the cations. The mean bond length averages each kind of bond's median. The formation energy is from the elements' crystals and molecules, whose runs had their own cutoff and k-meshes, with no correction. The electrons' responses are plain r²SCAN's. The spectrum is of independent electrons on a finer mesh, with the empty bands raised by HSE06's shift. Tauc's line is fitted where α is 30,000 to 200,000 per cm, and no gap is given where it ends well below the cells' lowest transitions. The index is at 633 nm, from ε∞ in a finite field, with that spectrum's dispersion.", "check_against_measurements": {"summary": "Against measurements on dense films and bulk glasses of oxides and oxynitrides, this method's mean error, and its root-mean-square error in a change, were: density 1% low and 5% (45 cases); Young's modulus 18% low and 21% (29 cases); index 1% high and 3% (34 cases); dielectric constant κ 3% low and 37% (76 cases); Tauc gap 13% low and 23% (31 cases, and 1 with no value). Over amorphous materials of all sorts, they were 1% high and 2% for 50 bond lengths, and 1% high and 13% for 53 coordination numbers. No formation energy or thermal conductivity was compared.", "properties": {"density": {"bar": "met", "least_change_taken_as_resolved": "12%"}, "Young's modulus": {"bar": "missed, with an error in a change of 21% (23% among films), against a bar of 11% and 64% for predicting no change", "least_change_taken_as_resolved": "26%"}, "refractive index": {"bar": "missed, with an error in a change of 4.1% among films, against a bar of 3.5% and 19% for predicting no change", "least_change_taken_as_resolved": "7%"}, "dielectric constant κ": {"bar": "missed, with an error in a change of 37% (45% among films), against a bar of 15% and 90% for predicting no change", "least_change_taken_as_resolved": "57%"}, "mean bond length": {"bar": "missed, with an error in a change of 2.7% among films, against a bar of 2% and 22% for predicting no change", "least_change_taken_as_resolved": "4%"}, "mean coordination number": {"bar": "missed, with an error in a change of 13% (15% among films), against a bar of 10% and 69% for predicting no change", "least_change_taken_as_resolved": "17%"}}}, "atoms_in_the_cell": {"Al": 6, "In": 4, "O": 63, "Sn": 16, "Zr": 8}, "density_g_per_cm3": 5.868, "youngs_modulus_gpa": 144.108, "mean_coordination": 5.794, "mean_bond_length_angstrom": 2.055, "formation_energy_ev_per_atom": -2.437, "static_dielectric_constant": 14.439, "refractive_index": 2.025, "tauc_gap_ev": 3.336, "bulk_modulus_gpa": 129.114, "shear_modulus_gpa": 54.836, "electronic_dielectric_constant": 3.956, "hse06_gap_between_levels_at_gamma_ev": 3.252, "failures": [], "structure_from_the_learned_potential": {"cubic_cell_side_angstrom": 10.65, "positions_angstrom": {"Al": [[3.092, 1.218, 7.755], [4.041, 4.088, 6.374], [1.012, 0.783, 2.276], [7.734, 9.432, 2.905], [10.535, 8.048, 4.453], [2.328, 5.949, 4.234]], "In": [[2.096, 3.772, 9.098], [8.069, 0.268, 6.239], [8.061, 7.271, 6.705], [9.082, 3.347, 9.47]], "O": [[7.903, 3.576, 0.689], [6.559, 1.71, 6.112], [6.966, 7.04, 4.921], [4.164, 7.817, 8.798], [6.201, 8.445, 2.693], [4.366, 3.953, 2.247], [2.682, 2.963, 7.124], [7.172, 10.618, 8.258], [7.442, 2.382, 3.038], [3.841, 4.928, 9.92], [7.217, 10.496, 4.224], [9.756, 5.228, 10.226], [6.614, 7.475, 8.147], [2.514, 1.692, 1.845], [1.33, 5.687, 8.356], [8.932, 9.148, 6.53], [1.549, 0.446, 7.056], [0.847, 7.111, 0.751], [1.444, 8.349, 8.629], [4.06, 5.649, 7.305], [8.825, 1.535, 10.497], [10.028, 7.149, 7.576], [7.92, 2.632, 7.955], [10.185, 0.319, 8.661], [0.698, 9.091, 5.624], [1.87, 4.944, 2.74], [0.097, 3.823, 5.257], [9.627, 4.652, 2.937], [3.34, 8.506, 6.063], [3.807, 0.758, 6.113], [1.197, 7.366, 3.43], [5.814, 6.724, 0.269], [6.915, 4.984, 9.353], [4.777, 2.251, 4.062], [0.125, 3.374, 7.98], [9.079, 8.434, 3.481], [5.83, 9.415, 6.234], [3.012, 4.285, 4.873], [10.309, 1.827, 2.544], [5.788, 1.982, 10.265], [3.907, 6.721, 4.111], [5.387, 0.881, 1.773], [1.521, 4.366, 0.387], [1.745, 1.62, 4.552], [8.504, 5.191, 7.111], [9.707, 6.557, 5.065], [3.329, 9.614, 0.999], [2.792, 1.825, 9.495], [7.939, 4.112, 4.727], [9.618, 1.506, 5.521], [8.126, 10.31, 1.414], [3.406, 7.169, 1.482], [8.816, 6.596, 1.559], [5.287, 3.383, 7.621], [9.509, 8.594, 9.637], [5.606, 9.696, 10.367], [1.6, 6.263, 5.846], [5.558, 4.504, 5.406], [6.727, 5.402, 2.6], [1.53, 10.012, 3.248], [4.485, 0.361, 8.536], [0.568, 10.198, 0.978], [4.203, 9.828, 3.987]], "Sn": [[2.932, 2.884, 3.433], [9.356, 2.854, 3.906], [3.257, 5.203, 1.15], [8.323, 6.274, 3.582], [1.789, 8.559, 1.83], [6.146, 1.693, 8.347], [7.423, 5.486, 0.594], [5.627, 9.247, 8.309], [5.015, 8.389, 1.069], [9.552, 10.371, 10.505], [5.411, 0.532, 4.897], [0.745, 2.219, 6.311], [6.046, 3.794, 3.575], [5.285, 6.056, 8.963], [7.114, 3.867, 6.574], [0.09, 5.327, 1.486]], "Zr": [[4.122, 0.803, 0.274], [7.194, 1.622, 1.151], [0.041, 6.987, 9.491], [0.002, 9.426, 7.602], [2.677, 7.206, 7.411], [10.607, 5.314, 6.687], [5.129, 8.067, 4.676], [2.424, 10.166, 5.142]]}}, "structure_relaxed_by_dft": {"cubic_cell_side_angstrom": 10.641, "positions_angstrom": {"Al": [[3.104, 1.22, 7.742], [4.035, 4.086, 6.374], [1.009, 0.781, 2.268], [7.733, 9.422, 2.902], [10.529, 8.039, 4.445], [2.331, 5.953, 4.236]], "In": [[2.096, 3.777, 9.092], [8.055, 0.261, 6.243], [8.054, 7.267, 6.715], [9.095, 3.332, 9.463]], "O": [[7.894, 3.569, 0.704], [6.553, 1.715, 6.097], [6.965, 7.025, 4.925], [4.156, 7.816, 8.796], [6.205, 8.434, 2.696], [4.365, 3.954, 2.227], [2.689, 2.958, 7.113], [7.17, 10.613, 8.264], [7.415, 2.37, 3.056], [3.832, 4.941, 9.916], [7.215, 10.48, 4.221], [9.753, 5.218, 10.205], [6.614, 7.464, 8.165], [2.513, 1.688, 1.84], [1.331, 5.685, 8.358], [8.927, 9.137, 6.522], [1.557, 0.443, 7.044], [0.847, 7.099, 0.753], [1.444, 8.358, 8.633], [4.062, 5.656, 7.294], [8.83, 1.537, 10.495], [10.04, 7.153, 7.56], [7.919, 2.623, 7.952], [10.155, 0.321, 8.633], [0.705, 9.08, 5.611], [1.866, 4.934, 2.754], [0.099, 3.817, 5.243], [9.62, 4.634, 2.929], [3.344, 8.493, 6.052], [3.824, 0.743, 6.103], [1.202, 7.362, 3.422], [5.81, 6.72, 0.274], [6.899, 4.962, 9.346], [4.745, 2.271, 4.061], [0.13, 3.372, 7.956], [9.081, 8.431, 3.471], [5.83, 9.391, 6.242], [3.015, 4.301, 4.876], [10.291, 1.814, 2.548], [5.787, 1.975, 10.272], [3.911, 6.725, 4.071], [5.377, 0.879, 1.802], [1.519, 4.343, 0.4], [1.746, 1.625, 4.543], [8.506, 5.186, 7.109], [9.713, 6.543, 5.051], [3.32, 9.614, 0.994], [2.788, 1.832, 9.488], [7.939, 4.119, 4.728], [9.605, 1.498, 5.514], [8.112, 10.298, 1.405], [3.397, 7.176, 1.464], [8.812, 6.582, 1.557], [5.282, 3.385, 7.624], [9.477, 8.579, 9.629], [5.612, 9.686, 10.368], [1.603, 6.267, 5.84], [5.555, 4.492, 5.408], [6.715, 5.397, 2.598], [1.537, 10.008, 3.238], [4.48, 0.361, 8.54], [0.559, 10.185, 0.973], [4.198, 9.819, 3.968]], "Sn": [[2.906, 2.908, 3.425], [9.339, 2.847, 3.91], [3.251, 5.211, 1.154], [8.317, 6.256, 3.584], [1.778, 8.557, 1.821], [6.141, 1.697, 8.355], [7.408, 5.474, 0.597], [5.627, 9.242, 8.312], [5.015, 8.387, 1.08], [9.536, 10.36, 10.483], [5.411, 0.553, 4.849], [0.742, 2.21, 6.303], [6.028, 3.797, 3.573], [5.281, 6.052, 8.956], [7.111, 3.863, 6.576], [0.081, 5.312, 1.475]], "Zr": [[4.105, 0.809, 0.296], [7.19, 1.614, 1.165], [0.033, 6.987, 9.489], [0.012, 9.417, 7.58], [2.673, 7.207, 7.411], [10.602, 5.308, 6.674], [5.138, 8.06, 4.676], [2.431, 10.156, 5.13]]}}, "run_times": ["melt and quench on the learned potential PET-MAD-S 1.6 (with VASP's single points, to correct its pressure), 6 runs (97 to 103 atoms): 3,442 to 7,509 s each on 16 vCPUs (AMD EPYC).", "r²SCAN+rVV10 relaxation in VASP, 6 runs (97 to 103 atoms): 413 to 1,153 s each on 16 vCPUs (AMD EPYC, Intel Xeon).", "r²SCAN response to a field in VASP, 4 runs (97 to 103 atoms): 1,999 to 2,816 s each on 16 vCPUs (AMD EPYC).", "r²SCAN+rVV10 force constants in VASP, 4 runs (97 to 103 atoms): 712 to 1,383 s each on 16 vCPUs (AMD EPYC).", "r²SCAN+rVV10 elastic constants in VASP, 6 runs (97 to 103 atoms): 1,151 to 2,461 s each on 16 vCPUs (AMD EPYC).", "HSE06 levels in VASP, 4 runs (97 to 103 atoms): 211 to 371 s each on 16 vCPUs (AMD EPYC).", "r²SCAN optical spectrum in VASP, 4 runs (97 to 103 atoms): 1,381 to 2,105 s each on 16 vCPUs (AMD EPYC, Intel Xeon)."]}